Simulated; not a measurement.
{"formula": "In2ZrBr6", "space_group": "P4/mnc", "property": "Seebeck coefficient against doping and temperature", "of": {"carriers": "holes"}, "method": {"name": "Boltzmann equation at a constant relaxation time, on HSE06's bands with spin–orbit coupling, as our own script fitted them to its levels and r²SCAN's", "program": "The DFT code and BoltzTraP2 26.3.1", "known_error": "In our only tests with gaps over 1 eV in r²SCAN, on three oxides and TiCoSb, whose gaps reach 2.2 eV, it fell short of all 14 measured coefficients, typically by a third. Our checks add no k-points between the lines that a note describes, so a value can occasionally be off by several times what they show, above all where many bands cross near an edge, as in a supercell."}, "notes": ["Each mass is that of one parabolic band with as many holes and the same conductivity or Seebeck coefficient.", "The values without an axis are for grains of all orientations side by side.", "While one sign of carrier conducts, the coefficient depends on how the relaxation time changes with energy, and not on its length. The second set of values has scattering in proportion to the density of states, which in doped crystals missed measurements by more, nearly always falling short, and sometimes had the wrong sign.", "The highest power factor is sought among the dopings of 10¹⁷ to 10²¹ per cm³ that give the coefficient the carriers' own sign, and leave the Fermi level within 0.5 eV of the gap.", "Doping only moves the Fermi level in the static crystal's bands, which is crude at 10²¹ per cm³. Phonon drag and polarons are left out, and whether the crystal can be so doped or so heated isn't calculated.", "The remaining notes are on the crystal's structure and ground state.", "A real form can lie above another if it is made at high pressure or temperature. DFT can also misrank two forms, as r²SCAN puts rutile above anatase, and hcp Co above bcc.", "The gap of a halide in r²SCAN+rVV10 is typically 25 to 35% too narrow, by our tests."], "values": {"net_doping_per_cm3": [1e+18, 1e+19, 1e+20, 1e+21], "seebeck_coefficient_microvolt_per_K": {"300 K": [588, 391, 201, 51], "600 K": [672, 474, 278, 99], "900 K": [723, 524, 327, 141]}, "seebeck_coefficient_with_scattering_by_density_of_states_microvolt_per_K": {"300 K": [537, 339, 151, 5], "600 K": [618, 419, 224, 44], "900 K": [670, 472, 275, 90]}, "seebeck_coefficient_by_axis_microvolt_per_K": {"a": {"300 K": [589, 392, 201, 49], "600 K": [672, 474, 278, 100], "900 K": [726, 528, 331, 147]}, "c": {"300 K": [587, 389, 200, 55], "600 K": [671, 473, 277, 97], "900 K": [718, 519, 322, 132]}}, "conductivity_over_relaxation_time_1e18_per_ohm_m_s": {"300 K": [0.025, 0.25, 2.4, 17], "600 K": [0.019, 0.18, 1.8, 13], "900 K": [0.013, 0.13, 1.3, 10]}, "conductivity_over_relaxation_time_by_axis_1e18_per_ohm_m_s": {"a": {"300 K": [0.022, 0.22, 2.2, 15], "600 K": [0.016, 0.16, 1.6, 11], "900 K": [0.012, 0.12, 1.2, 9.1]}, "c": {"300 K": [0.031, 0.31, 2.9, 21], "600 K": [0.023, 0.23, 2.2, 16], "900 K": [0.016, 0.16, 1.5, 12]}}, "fermi_level_below_the_valence_band_top_eV": {"300 K": [-0.11, -0.05, 0.02, 0.14], "600 K": [-0.29, -0.17, -0.05, 0.11], "900 K": [-0.5, -0.32, -0.13, 0.07]}, "conductivity_mass_in_electron_masses": {"300 K": [1.1, 1.1, 1.2, 1.6], "600 K": [1.5, 1.5, 1.6, 2.2], "900 K": [2.1, 2.1, 2.2, 2.8]}, "seebeck_mass_in_electron_masses": {"300 K": [2.1, 2.1, 2.1, 1.7], "600 K": [2.0, 2.0, 2.0, 1.8], "900 K": [2.0, 2.0, 2.0, 1.9]}, "highest_power_factor_over_relaxation_time_1e10_W_per_m_K2_s": {"300 K": 10, "600 K": 18, "900 K": 22}, "doping_at_that_power_factor_per_cm3": {"300 K": 2e+20, "600 K": 3e+20, "900 K": 6e+20}, "seebeck_coefficient_at_that_power_factor_microvolt_per_K": {"300 K": 152, "600 K": 178, "900 K": 185}, "gap_of_these_bands_eV": 2.88}, "structure": {"cell": {"a": 7.206, "c": 10.891}, "sites": [["In", "4d", 0, 0.5, 0.25], ["Zr", "2a", 0, 0, 0], ["Br", "4e", 0, 0, 0.2424], ["Br", "8h", 0.1943, 0.3071, 0]], "relaxed_in": "r²SCAN+rVV10", "starting_structure": "a calculated one from the Materials Project"}, "ground_state": {"method": "r²SCAN+rVV10", "program": "dft", "energy_above_hull_meV_per_atom": 6, "magnetic_order": "none"}, "notes_on_the_results": {"notes": ["The bands are r²SCAN's, corrected by a fit to HSE06's own levels at 34 k-points. Near the edges the fit misses a point that is left out of it by about 3 meV, on average.", "The bands have a gap of 2.88 eV, against a gap of 2.32 eV in r²SCAN with spin–orbit coupling.", "Within 0.3 eV of their top, the valence bands have maxima at Γ (one valley), at M (one valley, shared by 2 bands), at a point near k = (0.37, 0.37, 0) (4 valleys, 0.25 eV lower) and at M (one valley, 0.30 eV lower). Here k is in the reciprocal axes of the conventional cell. Valleys with a barrier of under 15 meV between them count as one. Where two bands cross, the interpolation can make the crossing look like a valley.", "The sums count the calculated bands' states within 1.2 eV of the band edges, with BoltzTraP2's limit on the Fermi function's argument (fd._FD_XMAX) set to 60. For the second set, our script finds the mean squared velocity at each energy in bins of 0.005 meV, on up to eight randomly shifted k-meshes.", "BoltzTraP2 interpolated the bands from 243 k-points that symmetry leaves distinct, and misses further points near the edges by about 1 meV. The crystal's lattice planes lie up to 10.9 Å apart, so each k-point near a band edge was put on a line of 16 across the zone, at right angles to those planes. As a check, the sums were repeated with lines of half as many, and with a Fourier series that is smoother from one line to the next, each time with other random shifts. That changes the given tables of Seebeck coefficients and conductivities by 5% or less, with a coefficient's size taken as at least 86 μV/K and at most 500.", "The remaining notes are on the crystal's structure and ground state.", "The crystal lies 6 meV per atom above another structure of this formula, one from OQMD in space group P2_1/c."]}, "run_times": {"this_property": ["r²SCAN single point, 2 runs (18 atoms): 14 s (36 k-points) and 15 s (64 k-points) on 4 vCPUs (AMD EPYC).", "r²SCAN single point with band energies (18 atoms, 36 k-points, bands at 29 k-points): 11 s on 16 vCPUs (AMD EPYC).", "r²SCAN single point with band energies (18 atoms, 36 k-points, bands at 6 k-points): 18 s on 4 vCPUs (AMD EPYC).", "r²SCAN+SOC single point with band energies, 4 runs (18 atoms, 36 k-points): from 9 s (bands at 4 k-points) to 2.2 min (bands at 59 k-points) on 16 vCPUs, summing to 2.8 min.", "Gaussian-process model of a hybrid's correction to the bands, 3 runs: 1 to 2 s each on 4 vCPUs (AMD EPYC), summing to 5 s.", "HSE06+SOC single point with band energies, 3 runs (18 atoms, 8 k-points, light settings): from 1.7 min to 3.3 min (both of those: bands at 9 k-points) on 32 vCPUs (Intel Xeon), summing to 7.2 min.", "r²SCAN+SOC single point with band energies, 3 runs (18 atoms, 36 k-points): from 1.9 min (bands at 65 k-points) to 2.2 min (bands at 66 k-points) on 16 vCPUs (Intel Xeon), summing to 6.1 min.", "BoltzTraP2, band interpolation and Boltzmann transport, 3 runs (18 atoms, 18 bands): from 15 s to 22 s (both of those: 243 irreducible k-points) on 4 vCPUs (AMD EPYC), summing to 53 s.", "BoltzTraP2, band interpolation and search for valleys (18 atoms, 18 bands, 53 irreducible k-points): 4 s on 4 vCPUs (AMD EPYC).", "Together these used 6.4 vCPU-hours."]}}